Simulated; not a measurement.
{"series": "Displacing N, bonded to 3 Si, in Si2N2O (sinoite structure)", "what_changes": "the kick's direction (indexed in axes of about 8.9, 5.5 and 4.8 Å)", "about": "These values are gathered from the members' own records, and the series may have further members that aren't given here. A pair of members is compared in the methods that have both. The methods disagree on it if two put it in opposite orders, each by more than any stated margin, and it's otherwise too close to tell if one is within that margin. Signs are counted likewise. A percentage is null where the mean size is within the margin. Agreement between methods doesn't show that they're right.", "quantities": [{"quantity": "the threshold displacement energy for any lasting damage, in eV", "methods_and_checks": ["Molecular dynamics in r²SCAN, in VASP, from rest, in cells of about 140 to 200 atoms. The damage may be among any of the crystal's elements, and not only the struck one. In oxides this method missed its check against measurements. It sets r²SCAN's least threshold for a vacancy and an interstitial, over 10 to 16 directions, against one study's least threshold for each atom, as measured by irradiation with electrons: Al in Al2O3, 16.4 against 18 eV (−9%, Radiation Effects 74, 181 (1983)); O in Al2O3, 21.6 against 76 eV (−72%, Radiation Effects 74, 181 (1983)); O in MgO, 19.7 against 49 eV (−60%, J. Chem. Phys. 90, 807 (1989)). Other measurements for O in Al2O3 run from 40 to 90 eV. The median error is 60%, against a pass mark of 25%. Of the 3 pairs whose measured values differ by a factor of 1.5 or more, 3 are in the right order, against a mark of 80%, and the error in their log ratios is 81% of those ratios' size, against a mark of 50%. That is 3 of the 6 atoms that were planned, and the rest were left out for their cost and their little use in chips. Our damage may be among any element and has to last only a picosecond or less, whereas a measurement is put down to one element, and sees only defects that last far longer. The cause of the miss isn't known. These lowest pairs were each run for 0.5 ps at about 280 K and at 890 K. That of O in Al2O3 healed in one of its two runs, but the next lowest, at 23.7 eV, lasted, as did the other two."], "members": [{"member": "about 3° off [1 0 0], 59° from pointing at a bonded neighbour", "r²SCAN": 18.0}, {"member": "about 3° off [0 1 0], 26° from pointing at a bonded neighbour", "note": "At 27.1 eV an atom ends 0.81 bonds from its own site, close to where that site would count as empty or not, so the threshold for a vacancy may rest on our choice of that limit.", "r²SCAN": 26.0}, {"member": "about 3° off [0 0 1], 63° from pointing at a bonded neighbour", "note": "The site that is emptied is one of O.", "r²SCAN": 59.0}, {"member": "about 3° off [−1 0 0], 76° from pointing at a bonded neighbour", "r²SCAN": 18.0}, {"member": "about 3° off the line of one of its bonds, towards that neighbour, 3° from pointing at a bonded neighbour", "note": "In this direction the damage was watched three times as long as in others, since that of one kick had healed, or seemed to change, after the usual time.", "r²SCAN": 70.8}, {"member": "about 3° off the line of one of its bonds, away from that neighbour, 60° from pointing at a bonded neighbour", "note": "In this direction the damage was watched three times as long as in others, since that of one kick had healed, or seemed to change, after the usual time. ", "r²SCAN": 26.0}, {"member": "random direction 1, along [−0.17 1 −0.64], 54° from pointing at a bonded neighbour", "note": "At 17.2 eV an atom ends 0.81 bonds from its own site, close to where that site would count as empty or not, so the threshold for a vacancy may rest on our choice of that limit.", "r²SCAN": 16.4}, {"member": "random direction 2, along [0.34 0.45 −1], 51° from pointing at a bonded neighbour", "r²SCAN": 16.4}, {"member": "random direction 3, along [−0.36 −1 0.1], 69° from pointing at a bonded neighbour", "r²SCAN": 16.4}, {"member": "random direction 4, along [−0.82 0.89 1], 38° from pointing at a bonded neighbour", "r²SCAN": 19.7}, {"member": "random direction 5, along [0.24 −0.08 −1], 35° from pointing at a bonded neighbour", "r²SCAN": 19.7}, {"member": "random direction 6, along [0.71 −0.33 1], 32° from pointing at a bonded neighbour", "r²SCAN": 28.4}]}, {"quantity": "the threshold displacement energy for a vacancy and an interstitial, in eV", "methods_and_checks": ["Molecular dynamics in r²SCAN, in VASP, from rest, in cells of about 140 to 200 atoms. The damage may be among any of the crystal's elements, and not only the struck one. In oxides this method missed its check against measurements. It sets r²SCAN's least threshold for a vacancy and an interstitial, over 10 to 16 directions, against one study's least threshold for each atom, as measured by irradiation with electrons: Al in Al2O3, 16.4 against 18 eV (−9%, Radiation Effects 74, 181 (1983)); O in Al2O3, 21.6 against 76 eV (−72%, Radiation Effects 74, 181 (1983)); O in MgO, 19.7 against 49 eV (−60%, J. Chem. Phys. 90, 807 (1989)). Other measurements for O in Al2O3 run from 40 to 90 eV. The median error is 60%, against a pass mark of 25%. Of the 3 pairs whose measured values differ by a factor of 1.5 or more, 3 are in the right order, against a mark of 80%, and the error in their log ratios is 81% of those ratios' size, against a mark of 50%. That is 3 of the 6 atoms that were planned, and the rest were left out for their cost and their little use in chips. Our damage may be among any element and has to last only a picosecond or less, whereas a measurement is put down to one element, and sees only defects that last far longer. The cause of the miss isn't known. These lowest pairs were each run for 0.5 ps at about 280 K and at 890 K. That of O in Al2O3 healed in one of its two runs, but the next lowest, at 23.7 eV, lasted, as did the other two."], "members": [{"member": "about 3° off [1 0 0], 59° from pointing at a bonded neighbour", "r²SCAN": 18.0}, {"member": "about 3° off [0 1 0], 26° from pointing at a bonded neighbour", "note": "At 27.1 eV an atom ends 0.81 bonds from its own site, close to where that site would count as empty or not, so the threshold for a vacancy may rest on our choice of that limit.", "r²SCAN": 26.0}, {"member": "about 3° off [0 0 1], 63° from pointing at a bonded neighbour", "note": "The site that is emptied is one of O.", "r²SCAN": 59.0}, {"member": "about 3° off [−1 0 0], 76° from pointing at a bonded neighbour", "r²SCAN": 18.0}, {"member": "about 3° off the line of one of its bonds, towards that neighbour, 3° from pointing at a bonded neighbour", "note": "In this direction the damage was watched three times as long as in others, since that of one kick had healed, or seemed to change, after the usual time.", "r²SCAN": 70.8}, {"member": "about 3° off the line of one of its bonds, away from that neighbour, 60° from pointing at a bonded neighbour", "note": "In this direction the damage was watched three times as long as in others, since that of one kick had healed, or seemed to change, after the usual time. ", "r²SCAN": 26.0}, {"member": "random direction 1, along [−0.17 1 −0.64], 54° from pointing at a bonded neighbour", "note": "At 17.2 eV an atom ends 0.81 bonds from its own site, close to where that site would count as empty or not, so the threshold for a vacancy may rest on our choice of that limit.", "r²SCAN": 16.4}, {"member": "random direction 2, along [0.34 0.45 −1], 51° from pointing at a bonded neighbour", "r²SCAN": 16.4}, {"member": "random direction 3, along [−0.36 −1 0.1], 69° from pointing at a bonded neighbour", "r²SCAN": 16.4}, {"member": "random direction 4, along [−0.82 0.89 1], 38° from pointing at a bonded neighbour", "r²SCAN": 19.7}, {"member": "random direction 5, along [0.24 −0.08 −1], 35° from pointing at a bonded neighbour", "r²SCAN": 23.7}, {"member": "random direction 6, along [0.71 −0.33 1], 32° from pointing at a bonded neighbour", "r²SCAN": 28.4}]}, {"quantity": "the energy stored in the relaxed damage that the weakest damaging kick leaves, in eV", "methods_and_checks": ["Single points in VASP, without spin, on the damage that r²SCAN's molecular dynamics left, relaxed in r²SCAN. The members' damage may be of different kinds. These energies haven't been checked against measurements."], "members": [{"member": "about 3° off [1 0 0], 59° from pointing at a bonded neighbour", "r²SCAN": 10.4, "PBEsol": 9.6, "RPBE": 9.56, "HSE06": 10.49}, {"member": "about 3° off [0 1 0], 26° from pointing at a bonded neighbour", "note": "At 27.1 eV an atom ends 0.81 bonds from its own site, close to where that site would count as empty or not, so the threshold for a vacancy may rest on our choice of that limit.", "r²SCAN": 7.34, "PBEsol": 6.69, "RPBE": 6.65, "HSE06": 7.24}, {"member": "about 3° off [0 0 1], 63° from pointing at a bonded neighbour", "note": "The site that is emptied is one of O.", "r²SCAN": 7.96, "PBEsol": 7.26, "RPBE": 7.28, "HSE06": 7.9}, {"member": "about 3° off [−1 0 0], 76° from pointing at a bonded neighbour", "r²SCAN": 8.21, "PBEsol": 7.66, "RPBE": 7.49, "HSE06": 8.28}, {"member": "about 3° off the line of one of its bonds, towards that neighbour, 3° from pointing at a bonded neighbour", "note": "In this direction the damage was watched three times as long as in others, since that of one kick had healed, or seemed to change, after the usual time.", "r²SCAN": 9.47, "PBEsol": 8.6, "RPBE": 8.56, "HSE06": 9.37}, {"member": "about 3° off the line of one of its bonds, away from that neighbour, 60° from pointing at a bonded neighbour", "note": "In this direction the damage was watched three times as long as in others, since that of one kick had healed, or seemed to change, after the usual time. ", "r²SCAN": 11.61, "PBEsol": 10.89, "RPBE": 10.84, "HSE06": 11.7}, {"member": "random direction 1, along [−0.17 1 −0.64], 54° from pointing at a bonded neighbour", "note": "At 17.2 eV an atom ends 0.81 bonds from its own site, close to where that site would count as empty or not, so the threshold for a vacancy may rest on our choice of that limit.", "r²SCAN": 7.34, "PBEsol": 6.69, "RPBE": 6.64, "HSE06": 7.26}, {"member": "random direction 2, along [0.34 0.45 −1], 51° from pointing at a bonded neighbour", "r²SCAN": 9.88, "PBEsol": 9.09, "RPBE": 9.04, "HSE06": 9.96}, {"member": "random direction 3, along [−0.36 −1 0.1], 69° from pointing at a bonded neighbour", "r²SCAN": 9.94, "PBEsol": 9.18, "RPBE": 9.14, "HSE06": 10.04}, {"member": "random direction 4, along [−0.82 0.89 1], 38° from pointing at a bonded neighbour", "r²SCAN": 10.49, "PBEsol": 9.67, "RPBE": 9.63, "HSE06": 10.6}, {"member": "random direction 5, along [0.24 −0.08 −1], 35° from pointing at a bonded neighbour", "r²SCAN": 2.23, "PBEsol": 2.17, "RPBE": 2.11, "HSE06": 2.34}, {"member": "random direction 6, along [0.71 −0.33 1], 32° from pointing at a bonded neighbour", "r²SCAN": 9.92, "PBEsol": 9.13, "RPBE": 9.1, "HSE06": 10.0}], "agreement": {"margin": 0.2, "all methods": {"on_each_member's_sign": {"agree": 12, "disagree": 0}, "on_each_pair's_order": {"agree": 61, "disagree": 0, "too_close_to_tell": 5}}, "PBEsol against r²SCAN": {"on_each_member's_sign": {"agree": 12, "disagree": 0}, "on_each_pair's_order": {"agree": 61, "disagree": 0, "too_close_to_tell": 5}, "mean_difference": -0.68, "mean_absolute_difference_as_percent_of_the_mean_size": 7.8, "mean_absolute_difference_in_changes_between_members_as_percent_of_their_mean_size": 8.0}, "RPBE against r²SCAN": {"on_each_member's_sign": {"agree": 12, "disagree": 0}, "on_each_pair's_order": {"agree": 61, "disagree": 0, "too_close_to_tell": 5}, "mean_difference": -0.729, "mean_absolute_difference_as_percent_of_the_mean_size": 8.4, "mean_absolute_difference_in_changes_between_members_as_percent_of_their_mean_size": 7.4}, "HSE06 against r²SCAN": {"on_each_member's_sign": {"agree": 12, "disagree": 0}, "on_each_pair's_order": {"agree": 61, "disagree": 0, "too_close_to_tell": 5}, "mean_difference": 0.0325, "mean_absolute_difference_as_percent_of_the_mean_size": 1.0, "mean_absolute_difference_in_changes_between_members_as_percent_of_their_mean_size": 3.7}}}]}